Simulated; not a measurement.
{"formula": "Ba2H3Br", "space_group": "P-3m1", "property": "Seebeck coefficient against doping and temperature", "of": {"carriers": "electrons"}, "method": {"name": "Boltzmann equation at a constant relaxation time, on HSE06's bands with spin–orbit coupling, as our own script fitted them to its levels and r²SCAN's", "program": "The DFT code and BoltzTraP2 26.3.1", "known_error": "In our only tests with gaps over 1 eV in r²SCAN, on three oxides and TiCoSb, whose gaps reach 2.2 eV, it fell short of all 14 measured coefficients, typically by a third."}, "notes": ["BoltzTraP2 interpolated the bands from 184 k-points that symmetry leaves distinct, and misses further points near the edges by about 1 meV.", "Each mass is that of one parabolic band with as many electrons and the same conductivity or Seebeck coefficient.", "The values without an axis are for grains of all orientations side by side.", "While one sign of carrier conducts, the coefficient depends on how the relaxation time changes with energy, and not on its length. The second set of values has scattering in proportion to the density of states, which in doped crystals missed measurements by more, nearly always falling short, and sometimes had the wrong sign.", "Doping only moves the Fermi level in the static crystal's bands, which is crude at 10²¹ per cm³. Phonon drag and polarons are left out, and whether the crystal can be so doped or so heated isn't calculated.", "The remaining notes are on the crystal's structure and ground state.", "The gap in r²SCAN is typically 20 to 30% too narrow, by our tests."], "values": {"net_doping_per_cm3": [1e+18, 1e+19, 1e+20, 1e+21], "seebeck_coefficient_microvolt_per_K": {"300 K": [-522, -326, -146, -54], "600 K": [-621, -424, -234, -100], "900 K": [-690, -492, -299, -140]}, "seebeck_coefficient_with_scattering_by_density_of_states_microvolt_per_K": {"300 K": [-470, -276, -108, 2], "600 K": [-560, -362, -173, -21], "900 K": [-611, -413, -219, -52]}, "seebeck_coefficient_by_axis_microvolt_per_K": {"a": {"300 K": [-522, -325, -146, -51], "600 K": [-619, -422, -232, -91], "900 K": [-683, -486, -292, -130]}, "c": {"300 K": [-522, -326, -147, -58], "600 K": [-624, -427, -237, -111], "900 K": [-698, -500, -308, -154]}}, "conductivity_over_relaxation_time_1e18_per_ohm_m_s": {"300 K": [0.053, 0.53, 5.2, 49], "600 K": [0.051, 0.51, 5.1, 46], "900 K": [0.048, 0.48, 4.7, 42]}, "conductivity_over_relaxation_time_by_axis_1e18_per_ohm_m_s": {"a": {"300 K": [0.047, 0.47, 4.7, 43], "600 K": [0.046, 0.46, 4.5, 39], "900 K": [0.042, 0.42, 4.1, 35]}, "c": {"300 K": [0.065, 0.65, 6.4, 60], "600 K": [0.063, 0.63, 6.3, 58], "900 K": [0.06, 0.6, 6.0, 56]}}, "fermi_level_above_the_conduction_band_bottom_eV": {"300 K": [-0.09, -0.03, 0.05, 0.26], "600 K": [-0.24, -0.12, 0.01, 0.23], "900 K": [-0.42, -0.24, -0.05, 0.2]}, "conductivity_mass_in_electron_masses": {"300 K": [0.53, 0.53, 0.54, 0.58], "600 K": [0.55, 0.55, 0.55, 0.62], "900 K": [0.59, 0.59, 0.6, 0.67]}, "seebeck_mass_in_electron_masses": {"300 K": [1.2, 1.2, 1.3, 1.8], "600 K": [1.3, 1.4, 1.4, 1.8], "900 K": [1.5, 1.5, 1.6, 1.9]}, "highest_power_factor_over_relaxation_time_1e10_W_per_m_K2_s": {"300 K": 14, "600 K": 45, "900 K": 83}, "doping_at_that_power_factor_per_cm3": {"300 K": 1e+21, "600 K": 1e+21, "900 K": 1e+21}, "seebeck_coefficient_at_that_power_factor_microvolt_per_K": {"300 K": -54, "600 K": -100, "900 K": -140}, "with_a_coefficient_of_at_least_100_microvolt_per_K": {"highest_power_factor_over_relaxation_time_1e10_W_per_m_K2_s": {"300 K": 11}, "doping_at_that_power_factor_per_cm3": {"300 K": 1e+20}, "seebeck_coefficient_at_that_power_factor_microvolt_per_K": {"300 K": -129}}, "gap_of_these_bands_eV": 3.1}, "structure": {"cell": {"a": 4.457, "c": 7.623}, "sites": [["Ba", "2d", "1/3", "2/3", 0.1967], ["H", "1a", 0, 0, 0], ["H", "2d", "1/3", "2/3", 0.8481], ["Br", "1b", 0, 0, 0.5]], "relaxed_in": "r²SCAN", "starting_structure": "a measured one from the Crystallography Open Database"}, "ground_state": {"method": "r²SCAN", "program": "dft", "energy_above_hull_meV_per_atom": 0, "magnetic_order": "none"}, "notes_on_the_results": {"notes": ["The bands are r²SCAN's, corrected by a fit to HSE06's own levels at 60 k-points. Near the edges the fit misses a point that is left out of it by about 4 meV, on average.", "The bands have a gap of 3.10 eV, against a gap of 2.65 eV in r²SCAN with spin–orbit coupling.", "Within 0.3 eV of their bottom, the conduction bands have minima at L (3 valleys) and at a point near k = (0.15, 0.15, 0.5) (6 valleys, 0.23 eV higher). Here k is in the reciprocal axes of the conventional cell. Valleys with a barrier of under 15 meV between them count as one.", "The highest power factor is sought among the dopings of 10¹⁷ to 10²¹ per cm³ that give the coefficient the carriers' own sign, and leave the Fermi level within 0.5 eV of the gap. At 300, 600 and 900 K it is still rising at one of those limits. At 300 K its coefficient is under 100 μV/K in size, so the carriers' own conduction of heat would leave a poor thermoelectric."]}, "run_times": {"this_property": ["r²SCAN+SOC single point with band energies, 3 runs (6 atoms, 75 k-points): from 5 s (bands at 44 k-points) to 10 s (bands at 123 k-points) on 16 vCPUs (AMD EPYC), summing to 21 s.", "r²SCAN+SOC single point with band energies (6 atoms, 75 k-points, bands at 12 k-points): 12 s on 4 vCPUs (Intel Xeon).", "Gaussian-process model of a hybrid's correction to the bands, 3 runs: 2 s each on 4 vCPUs (AMD EPYC), summing to 6 s.", "HSE06+SOC single point with band energies, 2 runs (6 atoms, 75 k-points, light settings): 40 s (bands at 20 k-points) and 52 s (bands at 28 k-points) on 16 vCPUs (AMD EPYC).", "BoltzTraP2, band interpolation and Boltzmann transport (6 atoms, 6 bands, 184 irreducible k-points): 6 s on 4 vCPUs (AMD EPYC).", "BoltzTraP2, band interpolation and search for valleys (6 atoms, 6 bands, 184 irreducible k-points): 4 s on 4 vCPUs (AMD EPYC).", "Together these used 32 vCPU-minutes."]}}